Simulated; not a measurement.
{"formula": "C10H12Cl2N4O2Zn", "space_group": "P-1", "property": "orbital make-up of the electronic states", "method": {"name": "r²SCAN+rVV10, with Löwdin's projections of the states", "program": "our DFT code", "known_error": "In our tests on 61 crystals, our DFT code and VASP agreed within 0.05 eV on a centre and 1 point on a share nine times in ten, but another choice of orbitals often changes a share by 10 to 60% of itself, and typically moves a centre by 0.1 eV, or by 0.3 for an early metal's d and 0.7 for a metal's p."}, "notes": ["Our DFT code projects the states on free atoms' orbitals, made orthogonal by Löwdin's method, and our own script averages over energy, so counts and shares are approximate.", "A shell's centre is the mean energy of the middle 80% of its filled states, over all its element's atoms, and its marks are the means around their 10% and 90% points. Its count includes its share of the bonds, so a formally empty shell has one too.", "What a shell has below the lowest energy that is counted, as in the 2s bands of N, O and F, is left out, so its count can be short.", "In our tests against measurement (in arXiv:1505.05245 and arXiv:2007.11150), r²SCAN put the d states of Zn and Cd 1.6 to 3.2 eV too high.", "Energies are from the valence-band top, and states are counted down to −12 eV, or −17 for Zn 3d. A shell may have gaps between its marks, so its centre is a mean and needn't be a level. Weight in a distant band can pull a mark far out, and the centre too.", "The shares of the highest filled and the lowest empty state are means over any states that are degenerate with them. Those within 0.3 eV can differ, since a flatter band nearby can outweigh that state.", "The rest of the states lies in shells that aren't named, such as most elements' outer s, or in no orbital, as between the atoms. Most metals' empty p shells aren't projected on, so their neighbours' counts and shares take in part of that weight.", "The remaining notes are on the crystal's structure and ground state.", "In a crystal of molecules, the gap in r²SCAN+rVV10 was typically 35 to 45% narrower than by G₀W₀ in our tests."], "structure": {"cell": {"a": 7.158, "b": 9.489, "c": 11.224, "alpha": 107.42, "beta": 107.78, "gamma": 103.19}, "sites": [["Zn", "2i", 0.0706, 0.3642, 0.3691], ["C", "2i", 0.0578, 0.3224, 0.9387], ["C", "2i", 0.0839, 0.2042, 0.9844], ["C", "2i", 0.1755, 0.0121, 0.3888], ["C", "2i", 0.1792, 0.375, 0.8743], ["C", "2i", 0.2313, 0.1372, 0.9649], ["C", "2i", 0.3063, 0.108, 0.3405], ["C", "2i", 0.3248, 0.3051, 0.8519], ["C", "2i", 0.3493, 0.1861, 0.8976], ["C", "2i", 0.4021, 0.4527, 0.294], ["C", "2i", 0.4554, 0.3472, 0.7791], ["O", "2i", 0.4164, 0.3145, 0.292], ["O", "2i", 0.4535, 0.738, 0.2647], ["N", "2i", 0.2748, 0.2383, 0.3395], ["N", "2i", 0.2839, 0.5114, 0.3428], ["N", "2i", 0.4484, 0.0596, 0.3043], ["N", "2i", 0.4756, 0.4883, 0.7651], ["H", "2i", -0.009, 0.1676, 0.0373], ["H", "2i", 0.0604, 0.6283, 0.0479], ["H", "2i", 0.0428, 0.0485, 0.3912], ["H", "2i", 0.1203, 0.8874, 0.3232], ["H", "2i", 0.1547, 0.4664, 0.8387], ["H", "2i", 0.257, 0.0478, 1.0025], ["H", "2i", 0.2708, 1.0281, 0.4919], ["H", "2i", 0.2896, 0.6172, 0.3379], ["H", "2i", 0.3919, 0.5552, 0.7951], ["H", "2i", 0.4654, 0.1351, 0.8835], ["H", "2i", 0.4557, 0.9527, 0.2998], ["H", "2i", 0.4521, 0.8737, 0.722], ["Cl", "2i", 0.0003, 0.33, 0.5392], ["Cl", "2i", 0.2333, 0.7479, 0.8212]], "relaxed_in": "r²SCAN+rVV10", "starting_structure": "a measured one from the Crystallography Open Database"}, "values": {"filled_shells": {"Zn 3d": {"electrons_per_atom": 10.0, "centre_eV": -4.8, "lower_mark_eV": -5.4, "upper_mark_eV": -3.0}, "C 2p": {"electrons_per_atom": 2.6, "centre_eV": -4.75, "lower_mark_eV": -9.2, "upper_mark_eV": -1.0}, "O 2p": {"electrons_per_atom": 4.4, "centre_eV": -4.29, "lower_mark_eV": -8.5, "upper_mark_eV": -1.0}, "N 2p": {"electrons_per_atom": 3.9, "centre_eV": -5.03, "lower_mark_eV": -9.6, "upper_mark_eV": -0.6}, "H 1s": {"electrons_per_atom": 0.6, "centre_eV": -5.91, "lower_mark_eV": -9.7, "upper_mark_eV": -2.9}, "Cl 3p": {"electrons_per_atom": 5.7, "centre_eV": -1.28, "lower_mark_eV": -3.3, "upper_mark_eV": -0.5}}, "shares_within_0.3_eV_of_the_valence_band_top_percent": {"N 2p": 64, "O 2p": 14, "Cl 3p": 11, "C 2p": 7, "Zn 3d": 2, "H 1s": 1, "the rest": 1}, "shares_within_0.3_eV_of_the_conduction_band_bottom_percent": {"C 2p": 72, "O 2p": 15, "N 2p": 8, "H 1s": 1, "the rest": 4}, "shares_of_the_highest_filled_state_percent": {"N 2p": 56, "Cl 3p": 15, "O 2p": 13, "C 2p": 13, "Zn 3d": 3, "the rest": 1}, "shares_of_the_lowest_empty_state_percent": {"C 2p": 70, "O 2p": 17, "N 2p": 8, "H 1s": 1, "the rest": 4}}, "ground_state": {"method": "r²SCAN+rVV10", "program": "our DFT code", "energy_above_hull_meV_per_atom": 219, "magnetic_order": "none"}, "run_times": {"this_property": ["Our DFT code, r²SCAN+rVV10 single point with density of states (62 atoms, 36 k-points, 378-point k-mesh for the density of states): 5.0 min on 16 vCPUs (Intel Xeon)."]}}